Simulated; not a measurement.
{"formula": "Mg3BiSb", "space_group": "P2_1/m", "property": "band gap under pressure", "method": {"name": "r²SCAN+rVV10, from cells of slightly less and more volume with the shape and atoms relaxed, at 0 K", "program": "dft", "known_error": "In our tests of r²SCAN on nine mostly stiff crystals without moments, the gap's dE/d ln V was on average 1.0 eV from the measured one and its dE/dP 7 meV per GPa, though a soft crystal's error per GPa can be many times that."}, "notes": ["The remaining notes are on the crystal's structure and ground state.", "The ground state's two gaps alone don't show whether spin–orbit coupling has inverted the bands.", "Without spin–orbit coupling, the gap in r²SCAN+rVV10 of a compound of Pb, Bi or Po can be far wider than the real one, as it is in PbTe and Bi₂Te₃.", "With spin–orbit coupling a gap in r²SCAN+rVV10 is usually too narrow, unless the bands are inverted, so it needn't be nearer the real one than the gap without."], "caution": "Some of these results are doubtful; see the notes after them.", "structure": {"cell": {"a": 6.697, "b": 4.703, "c": 9.399, "beta": 92.25}, "sites": [["Mg", "2e", 0.0009, 0.25, 0.1502], ["Mg", "2e", 0.4782, 0.25, 0.622], ["Mg", "2e", 0.5141, 0.25, 0.139], ["Bi", "2e", 0.77, 0.25, 0.3965], ["Sb", "2e", 0.7499, 0.25, 0.8874]], "relaxed_in": "r²SCAN+rVV10", "starting_structure": "a calculated one from the Alexandria database"}, "values": {"gap_slope_with_pressure_meV_per_GPa": -105, "gap_slope_with_log_volume_eV": 2.72, "least_direct_gap_slope_with_log_volume_eV": 2.68, "hydrostatic_bulk_modulus_GPa": 25.9}, "ground_state": {"method": "r²SCAN+rVV10", "program": "dft", "energy_above_hull_meV_per_atom": 31, "band_gap_eV": 0.56, "band_gap_with_spin_orbit_eV": 0.35, "magnetic_order": "none"}, "notes_on_the_results": {"notes": ["With 2% less and more volume (steps of 0.02 in ln V), and the shape and atoms relaxed, the pressure changes by +0.56 and −0.48 GPa, which is a bulk modulus of 25.9 GPa. Each 1% of volume changes a by 0.33%, b by 0.19% and c by 0.47%, and the angles too.", "The r²SCAN+rVV10 gap changes by −56 meV when squeezed and by +53 meV when stretched, so dE/d ln V is 2.72 eV and dE/dP is −105.3 meV per GPa.", "The least direct gap changes by −55 meV when squeezed and by +52 meV when stretched, so its dE/d ln V is 2.68 eV and its dE/dP is −103.5 meV per GPa.", "Spin–orbit coupling may invert the bands, and these values, which leave it out, could then be far off.", "The remaining notes are on the crystal's structure and ground state.", "Another structure of this formula, one from the Materials Project in space group P3m1, lies 26 meV per atom below the crystal."]}, "run_times": {"this_property": ["r²SCAN+rVV10 relaxation in a fixed cell, 7 runs (10 atoms, 140 k-points): from 9 s (2 steps) to 17 s (4 steps) on 16 vCPUs (AMD EPYC), summing to 92 s.", "r²SCAN+rVV10 single point with band energies, 3 runs (10 atoms): from 5 s (90 k-points, bands at 59 k-points) to 8 s (80 k-points, bands at 48 k-points) on 16 vCPUs (AMD EPYC), summing to 19 s.", "Together these used 30 vCPU-minutes."]}}